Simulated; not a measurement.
{"formula": "ReN2", "space_group": "P2_1/c", "property": "band gap", "method": {"name": "HSE06, without phonons or spin–orbit coupling, but for the values that name the coupling", "program": "dft", "known_error": "In our tests on 27 semiconductors to which it gave under 1 eV, HSE06 missed the measured gap by 0.2 eV on average."}, "notes": ["HSE06's band edges were sought on its k-mesh, at points where the ground state's bands lie at or near their edges, and where its own levels pointed to a narrower gap. So a place that symmetry doesn't fix is usually taken from those bands, and is only rough.", "The change that spin–orbit coupling makes to the gap is from HSE06 made self-consistent with it.", "Coordinates of k are in the reciprocal axes of the conventional cell."], "caution": "The crystal's structure or ground state is in some doubt; see the notes after the results.", "structure": {"cell": {"a": 3.622, "b": 6.421, "c": 4.962, "beta": 111.47}, "sites": [["Re", "4e", 0.1459, 0.1602, 0.3006], ["N", "4e", 0.2446, 0.6403, 0.9833], ["N", "4e", 0.3106, 0.0374, 0.9701]], "relaxed_in": "r²SCAN", "starting_structure": "a calculated one from the Open Quantum Materials Database"}, "values": {"band_gap_eV": 0.17, "gap_type": "indirect", "valence_top_at": "near k = (0.27, 0.19, −0.33)", "conduction_bottom_at": "zone-boundary point k = (0.5, 0, 0)", "least_direct_gap_eV": 0.77, "least_direct_gap_at": "zone-boundary point k = (0.5, 0, 0)", "band_gap_with_spin_orbit_eV": 0.19, "least_direct_gap_with_spin_orbit_eV": 0.75}, "ground_state": {"method": "r²SCAN", "program": "dft", "energy_above_hull_meV_per_atom": 89, "band_gap_eV": 0.0, "band_gap_with_spin_orbit_eV": 0.0, "magnetic_order": "none"}, "notes_on_the_results": {"notes": ["The remaining notes are on the crystal's structure and ground state.", "The ground state's bands, in r²SCAN, touch or overlap only slightly, and that functional can close a real gap."]}, "run_times": {"this_property": ["HSE06 single point with band energies, 2 runs (12 atoms, 144 k-points): 21 s (bands at 3 k-points) and 21 s (bands at 5 k-points) on 16 vCPUs (AMD EPYC).", "HSE06 single point (12 atoms, 144 k-points): 42 s on 16 vCPUs (AMD EPYC).", "HSE06+SOC single point with band energies, 2 runs (12 atoms, 144 k-points): 2.4 min (bands at 1 k-point) and 3.0 min (bands at 5 k-points) on 16 vCPUs (AMD EPYC).", "Together these used 1.8 vCPU-hours."]}}